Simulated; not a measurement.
{"material": "amorphous As₂₀Ge₂₀Se₃₃Te₂₇", "family": "selector and phase-change alloys", "design": {"base": "Se", "second": "Ge", "second_percent": 20, "third": "Te", "third_percent": 27, "fourth": "As", "fourth_percent": 20}, "nominal_atomic_percent": {"As": 20.0, "Ge": 20.0, "Se": 33.0, "Te": 27.0}, "method": "One cell of this glass, which learned potentials quenched from the melt and DFT then relaxed. One cell's values scatter about the glass's. The melts were cooled under a load, which was chosen to bring six trial glasses near their measured densities. So fast a quench leaves more disorder than a real glass has, and the composition may really crystallise or unmix. VASP then calculated the cells in r²SCAN+rVV10 at one k-point, without spin. A cell counts as relaxed if no force is over 0.15 eV/Å. A learned potential proposes how the ions follow a strain or a field, and directions in which it slides are pinned. That can leave one cell's modulus a fifth too high. The moduli are Voigt's averages, an upper bound. Neighbours are counted within 0.4 Å of the sum of their covalent radii but not across four-membered rings, and their means are over the atoms. The mean bond length averages each kind of bond's median. The formation energy is from the elements' crystals and molecules, whose runs had their own cutoff and k-meshes, with no correction. The electrons' responses are plain r²SCAN's. The spectrum is of independent electrons on a finer mesh, with the empty bands raised by HSE06's shift. Tauc's line is fitted where α is 100,000 to 400,000 per cm. The index is at 1550 nm, from that spectrum alone. The index leaves out the defects' absorption, below the Tauc gap or under 0.25 eV in r²SCAN. A nearly gapless cell's index can be a fifth from the others'.", "check_against_measurements": {"summary": "Against measurements on chalcogenide films and glasses, this method's mean error, and its root-mean-square error in a change, were: density 3% low and 4% (32 cases, and 1 with no value); Young's modulus 14% low and 20% (32 cases); index 7% high and 11% (18 cases); dielectric constant κ 4% high and 24% (8 cases, and 2 with no value); Tauc gap 22% low and 29% (27 cases). Over amorphous materials of all sorts, they were 1% high and 2% for 50 bond lengths, and 1% high and 13% for 53 coordination numbers. Between like materials the Tauc gap did no better than predicting no change. There were too few cases to judge dielectric constant κ. No formation energy or thermal conductivity was compared.", "properties": {"density": {"bar": "met", "least_change_taken_as_resolved": "10%"}, "Young's modulus": {"bar": "missed, with an error in a change of 20%, against a bar of 13% and 44% for predicting no change", "least_change_taken_as_resolved": "22%"}, "refractive index": {"bar": "missed, with an error in a change of 11%, against a bar of 3.5% and 22% for predicting no change", "least_change_taken_as_resolved": "13%"}, "mean bond length": {"bar": "missed, with an error in a change of 2.7% among films, against a bar of 2% and 22% for predicting no change", "least_change_taken_as_resolved": "4%"}, "mean coordination number": {"bar": "missed, with an error in a change of 13% (15% among films), against a bar of 10% and 69% for predicting no change", "least_change_taken_as_resolved": "17%"}}, "failed": {"Tauc gap, between like materials": "an error in a change of 29%, against a bar of 9% and 24% for predicting no change"}}, "atoms_in_the_cell": {"As": 20, "Ge": 20, "Se": 33, "Te": 27}, "density_g_per_cm3": 4.829, "youngs_modulus_gpa": 20.507, "mean_coordination": 2.56, "mean_bond_length_angstrom": 2.506, "formation_energy_ev_per_atom": -0.037, "bulk_modulus_gpa": 15.741, "shear_modulus_gpa": 7.993, "failures": [], "structure_from_the_learned_potential": {"cubic_cell_side_angstrom": 14.534, "positions_angstrom": {"As": [[13.427, 9.92, 11.278], [7.492, 10.156, 11.905], [0.043, 11.914, 4.145], [1.563, 13.655, 5.031], [9.325, 12.2, 5.42], [1.1, 11.955, 8.274], [9.866, 2.627, 7.664], [10.396, 10.345, 13.944], [3.48, 4.444, 4.768], [11.177, 10.476, 5.744], [4.254, 10.179, 9.317], [6.087, 8.006, 14.53], [6.839, 3.499, 9.586], [4.706, 5.987, 14.065], [3.044, 8.054, 1.814], [6.452, 1.562, 11.126], [13.088, 4.487, 6.66], [8.659, 11.015, 8.568], [4.198, 5.852, 1.905], [10.93, 9.976, 11.53]], "Ge": [[10.981, 4.08, 5.241], [8.518, 14.081, 13.742], [4.872, 1.031, 4.145], [3.33, 10.676, 5.826], [1.091, 4.248, 8.156], [12.65, 2.208, 13.553], [1.253, 6.817, 2.929], [12.886, 0.716, 4.464], [12.304, 7.176, 4.322], [8.293, 6.906, 14.199], [0.728, 6.69, 10.99], [4.337, 13.271, 12.026], [1.364, 0.384, 2.918], [3.155, 3.228, 6.869], [4.24, 12.346, 0.356], [6.979, 3.413, 5.926], [12.338, 13.263, 13.223], [7.169, 13.071, 2.37], [12.831, 2.422, 9.602], [13.991, 5.46, 14.193]], "Se": [[14.121, 1.937, 2.849], [6.485, 2.732, 3.711], [0.649, 2.268, 9.638], [11.544, 0.933, 8.189], [12.987, 6.87, 6.592], [8.278, 1.773, 12.645], [5.668, 13.319, 4.215], [6.413, 11.441, 0.79], [7.591, 0.557, 1.321], [7.412, 9.324, 9.66], [13.99, 8.369, 3.161], [2.37, 5.942, 9.461], [1.045, 4.94, 1.408], [3.284, 11.366, 12.925], [5.106, 4.818, 6.74], [9.188, 3.736, 9.681], [11.521, 1.95, 11.487], [5.605, 8.776, 12.287], [4.207, 8.913, 7.301], [11.939, 5.135, 3.263], [1.917, 10.382, 9.848], [13.397, 7.906, 9.972], [12.25, 4.636, 8.891], [4.097, 1.057, 6.418], [11.975, 4.227, 0.075], [12.423, 12.965, 3.932], [0.979, 13.369, 1.138], [9.07, 11.77, 3.072], [0.212, 4.625, 12.106], [3.331, 1.67, 2.454], [11.409, 0.429, 0.104], [4.252, 0.081, 13.986], [1.694, 5.99, 5.143]], "Te": [[7.616, 1.265, 7.281], [8.712, 5.338, 5.736], [2.526, 11.581, 2.18], [8.94, 6.33, 11.786], [4.405, 9.237, 3.69], [13.283, 12.002, 9.465], [3.239, 14.196, 9.857], [12.667, 11.295, 0.344], [10.487, 1.686, 4.287], [6.869, 12.78, 11.511], [13.758, 8.052, 13.986], [10.206, 8.663, 4.124], [0.59, 1.485, 13.686], [14.503, 0.549, 6.516], [6.427, 5.833, 10.788], [14.472, 13.933, 11.851], [6.065, 3.753, 14.213], [7.281, 10.793, 6.326], [6.455, 6.779, 3.003], [10.518, 7.971, 0.542], [10.574, 9.327, 8.014], [0.494, 10.251, 6.254], [4.32, 2.765, 12.118], [1.758, 8.125, 12.902], [4.801, 12.586, 8.199], [8.156, 5.042, 1.509], [10.554, 12.571, 11.385]]}}, "structure_relaxed_by_dft": {"cubic_cell_side_angstrom": 14.574, "positions_angstrom": {"As": [[13.338, 9.945, 11.348], [7.469, 10.083, 11.888], [0.119, 11.933, 4.123], [1.57, 13.7, 5.109], [9.24, 12.314, 5.546], [0.961, 11.897, 8.308], [9.984, 2.687, 7.621], [10.189, 10.378, 13.972], [3.596, 4.512, 4.767], [11.314, 10.753, 5.985], [4.174, 10.112, 9.377], [6.097, 7.938, 14.52], [6.866, 3.426, 9.552], [4.687, 5.911, 14.045], [3.229, 8.031, 1.78], [6.51, 1.444, 11.061], [13.208, 4.552, 6.563], [8.602, 10.878, 8.465], [4.303, 5.771, 1.894], [10.826, 10.031, 11.566]], "Ge": [[11.084, 4.179, 5.139], [8.494, 14.108, 13.852], [4.873, 1.081, 4.237], [3.33, 10.566, 5.91], [1.035, 4.287, 8.232], [12.713, 2.25, 13.545], [1.425, 6.843, 2.913], [12.895, 0.68, 4.456], [12.513, 7.397, 4.332], [8.297, 6.806, 14.232], [0.664, 6.733, 11.079], [4.352, 13.243, 12.106], [1.386, 0.353, 2.968], [3.091, 3.273, 6.833], [4.299, 12.384, 0.428], [7.0, 3.509, 5.899], [12.273, 13.322, 13.282], [7.19, 13.238, 2.451], [12.904, 2.41, 9.585], [14.054, 5.472, 14.296]], "Se": [[14.176, 1.904, 2.885], [6.384, 2.856, 3.711], [0.678, 2.249, 9.666], [11.586, 0.902, 8.207], [13.07, 6.961, 6.611], [8.335, 1.683, 12.561], [5.749, 13.445, 4.347], [6.475, 11.499, 0.965], [7.523, 0.665, 1.324], [7.309, 9.26, 9.626], [14.306, 8.469, 3.197], [2.27, 6.055, 9.47], [1.101, 4.928, 1.456], [3.339, 11.338, 13.067], [5.084, 4.905, 6.78], [9.219, 3.75, 9.64], [11.557, 2.088, 11.483], [5.583, 8.705, 12.275], [4.218, 8.815, 7.364], [11.996, 5.404, 3.221], [1.807, 10.295, 9.847], [13.308, 7.884, 10.089], [12.338, 4.619, 8.813], [4.19, 1.136, 6.544], [12.063, 4.207, 0.142], [12.517, 12.937, 3.893], [0.979, 13.336, 1.249], [9.259, 12.202, 3.137], [0.253, 4.638, 12.203], [3.347, 1.64, 2.504], [11.393, 0.522, 0.062], [4.258, 0.069, 14.038], [1.869, 6.143, 5.167]], "Te": [[7.757, 1.318, 7.126], [8.788, 5.399, 5.692], [2.658, 11.603, 2.313], [8.957, 6.339, 11.805], [4.478, 9.293, 3.704], [13.193, 11.956, 9.52], [3.22, 14.122, 9.916], [12.373, 11.375, 0.443], [10.558, 1.805, 4.134], [6.882, 12.712, 11.586], [13.713, 8.038, 14.087], [10.693, 9.205, 3.95], [0.585, 1.451, 13.724], [14.467, 0.504, 6.534], [6.463, 5.737, 10.756], [14.468, 13.957, 11.939], [5.988, 3.647, 14.178], [7.299, 10.67, 6.175], [6.546, 6.709, 2.978], [10.411, 8.035, 0.606], [10.461, 9.147, 7.888], [0.386, 10.244, 6.26], [4.349, 2.677, 12.076], [1.665, 8.191, 12.99], [4.744, 12.489, 8.271], [8.201, 4.944, 1.521], [10.503, 12.632, 11.417]]}}, "run_times": ["melt and quench on a learned NEP in LAMMPS, and an anneal on PET-MAD-S 1.6, 6 runs (100 atoms): 1,058 to 1,164 s each on 4 vCPUs (AMD EPYC).", "r²SCAN+rVV10 relaxation in VASP, 6 runs (100 atoms): 504 to 1,632 s each on 16 vCPUs (AMD EPYC).", "r²SCAN response to a field in VASP, 4 runs (100 atoms): 1,616 to 2,787 s each on 16 vCPUs (AMD EPYC, Intel Xeon).", "r²SCAN+rVV10 force constants in VASP, 4 runs (100 atoms): 326 to 612 s each on 16 vCPUs (AMD EPYC, Intel Xeon).", "r²SCAN+rVV10 elastic constants in VASP, 6 runs (100 atoms): 665 to 1,403 s each on 16 vCPUs (AMD EPYC, Intel Xeon).", "HSE06 levels in VASP, 4 runs (100 atoms): 152 to 238 s each on 16 vCPUs (AMD EPYC).", "r²SCAN optical spectrum in VASP, 4 runs (100 atoms): 357 to 653 s each on 16 vCPUs (AMD EPYC, Intel Xeon)."]}